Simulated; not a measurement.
{"formula": "C15H11NO2S6", "space_group": "P-1", "property": "band gap", "method": {"name": "HSE06, without phonons or spin–orbit coupling, but for the values that name the coupling", "program": "dft", "known_error": ""}, "notes": ["HSE06's band edges were sought on its k-mesh, at points where the ground state's bands lie at or near their edges, and where its own levels pointed to a narrower gap. So a place that symmetry doesn't fix is usually taken from those bands, and is only rough.", "Coordinates of k are in the reciprocal axes of the conventional cell."], "values": {"band_gap_eV": 2.55, "gap_type": "indirect", "valence_top_at": "near k = (0.11, 0.4, −0.28)", "conduction_bottom_at": "zone-boundary point k = (0, 0, 0.5)", "least_direct_gap_eV": 2.58, "least_direct_gap_at": "zone-boundary point k = (0, 0, 0.5)", "band_gap_with_spin_orbit_eV": 2.55}, "structure": {"cell": {"a": 8.15, "b": 10.377, "c": 11.445, "alpha": 63.5, "beta": 87.96, "gamma": 72.67}, "sites": [["C", "2i", 0.0093, 0.1732, 0.0608], ["C", "2i", 0.1097, 0.3172, 0.1902], ["C", "2i", 0.1203, 0.2051, 0.7897], ["C", "2i", 0.1475, 0.1506, 0.6973], ["C", "2i", 0.19, 0.1658, 0.0194], ["C", "2i", 0.2161, 0.1162, 0.9132], ["C", "2i", 0.2118, 0.3707, 0.0968], ["C", "2i", 0.2323, 0.8871, 0.4929], ["C", "2i", 0.2702, 0.4433, 0.2744], ["C", "2i", 0.2729, 0.6801, 0.4556], ["C", "2i", 0.3025, 0.5256, 0.3302], ["C", "2i", 0.3346, 0.9768, 0.9367], ["C", "2i", 0.3514, 0.9322, 0.8381], ["C", "2i", 0.3599, 0.7404, 0.3537], ["C", "2i", 0.4014, 0.8951, 0.4362], ["H", "2i", -0.0027, 0.0591, 0.1036], ["H", "2i", 0.0265, 0.3153, 0.7646], ["H", "2i", 0.0885, 0.7522, 0.0239], ["H", "2i", 0.0743, 0.2182, 0.6006], ["H", "2i", 0.1234, 0.9658, 0.4169], ["H", "2i", 0.2242, 0.9129, 0.5758], ["H", "2i", 0.2875, 0.0874, 0.1038], ["H", "2i", 0.4116, 0.9024, 0.0311], ["H", "2i", 0.4103, 1.0092, 0.3987], ["H", "2i", 0.4415, 0.8228, 0.8554], ["H", "2i", 0.5114, 0.8137, 0.5101], ["O", "2i", 0.2204, 0.7355, 0.5425], ["O", "2i", 0.4132, 0.8622, 0.3256], ["N", "2i", 0.2602, 0.0165, 0.7196], ["S", "2i", 0.0469, 0.7639, 0.8127], ["S", "2i", 0.1417, 0.3242, 0.3384], ["S", "2i", 0.2284, 0.5151, 0.4788], ["S", "2i", 0.224, 0.3522, 0.953], ["S", "2i", 0.3633, 0.4409, 0.135], ["S", "2i", 0.4289, 0.645, 0.2589]], "relaxed_in": "r²SCAN+rVV10", "starting_structure": "a measured one from the Crystallography Open Database"}, "ground_state": {"method": "r²SCAN+rVV10", "program": "dft", "energy_above_hull_meV_per_atom": 306, "band_gap_eV": 1.74, "magnetic_order": "none"}, "notes_on_the_results": {"notes": ["At their nearest, the two edges' k-points lie 0.24 Å⁻¹ apart.", "Spin–orbit coupling doesn't change the gap in r²SCAN on this structure, and so is taken not to change HSE06's.", "The remaining notes are on the crystal's structure and ground state.", "Its volume ends 6% smaller than in the measured structure from which it began. The calculation leaves out thermal and zero-point expansion."]}, "run_times": {"this_property": ["HSE06 single point with band energies (70 atoms, 12 k-points, bands at 9 k-points): 67 s on 32 vCPUs (Intel Xeon).", "r²SCAN single point, 2 runs (70 atoms): 11 s (12 k-points) and 50 s (60 k-points) on 16 vCPUs (Intel Xeon).", "r²SCAN single point with band energies, 3 runs (70 atoms, 12 k-points): from 41 s (bands at 60 k-points) to 1.7 min (bands at 111 k-points) on 16 vCPUs (Intel Xeon), summing to 3.3 min.", "r²SCAN+SOC single point with band energies (70 atoms, 12 k-points, with a search for the band edges over many further k-points): 47 s on 16 vCPUs (Intel Xeon).", "Together these used 1.9 vCPU-hours.", "Of these, the runs added for a study of the band edges with spin–orbit coupling (methods run: r²SCAN, r²SCAN+SOC) used 81 vCPU-minutes.", "A calculation may also rest on runs that weren't added for it."]}}